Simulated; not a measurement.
{"formula": "Bi2CoTiO6", "space_group": "R3", "property": "orbital make-up of the electronic states", "method": {"name": "r²SCAN+U (U = 2.3 eV on Co and 1.4 eV on Ti), with Löwdin's projections of the states", "program": "our DFT code", "known_error": "In our tests on eleven compounds of Cr to Ni, VASP's U, which acts on other orbitals than our DFT code's, gave the d states 1 to 9 points more of the valence edge, in one made the lowest empty state another band's, and moved the d states' centre up by up to 0.4 eV and the anion's p down by up to 0.6 in the five where those were compared, while another choice of orbitals often changes a share by 10 to 60% of itself."}, "notes": ["Our DFT code projects the states on free atoms' orbitals, made orthogonal by Löwdin's method, and our own script averages over energy, so counts and shares are approximate.", "A shell's centre is the mean energy of the middle 80% of its filled states, over all its element's atoms, and its marks are the means around their 10% and 90% points. Its count includes its share of the bonds, so a formally empty shell has one too.", "What a shell has below the lowest energy that is counted, as in the 2s bands of N, O and F, is left out, so its count can be short.", "Energies are from the valence-band top, and states are counted down to −12 eV, or −17 for Bi 6s. A shell may have gaps between its marks, so its centre is a mean and needn't be a level. Weight in a distant band can pull a mark far out, and the centre too.", "The U lowers the filled states of the shell that it acts on and raises the empty ones, so these figures depend on its size.", "The shares of the highest filled and the lowest empty state are means over any states that are degenerate with them. Those within 0.3 eV can differ, since a flatter band nearby can outweigh that state.", "The rest of the states lies in shells that aren't named, such as most elements' outer s, or in no orbital, as between the atoms. Most metals' empty p shells aren't projected on, so their neighbours' counts and shares take in part of that weight.", "These states are calculated without spin–orbit coupling, which would split Bi 6p.", "The remaining notes are on the crystal's structure and ground state.", "In our tests on oxides, the gap in r²SCAN with a U missed measured ones by 0.5 eV on average, and was about as often too wide as too narrow.", "With spin–orbit coupling a gap in r²SCAN+U is usually too narrow, so it needn't be nearer the real one than the gap without.", "r²SCAN+U can choose the wrong magnetic order, or give one to a crystal that really has none."], "caution": "The crystal's structure or ground state is in some doubt; see the notes after the results.", "values": {"filled_shells": {"Bi 6s": {"electrons_per_atom": 1.8, "centre_eV": -8.63, "lower_mark_eV": -10.2, "upper_mark_eV": -1.3}, "Bi 6p": {"electrons_per_atom": 1.3, "centre_eV": -4.14, "lower_mark_eV": -5.6, "upper_mark_eV": -1.7}, "Co 3d": {"electrons_per_atom": 7.2, "centre_eV": -2.64, "lower_mark_eV": -5.2, "upper_mark_eV": -0.3}, "Ti 3d": {"electrons_per_atom": 1.9, "centre_eV": -3.66, "lower_mark_eV": -5.5, "upper_mark_eV": -1.3}, "O 2p": {"electrons_per_atom": 5.0, "centre_eV": -3.06, "lower_mark_eV": -5.4, "upper_mark_eV": -1.0}}, "shares_within_0.3_eV_of_the_valence_band_top_percent": {"O 2p": 47, "Co 3d": 44, "Bi 6s": 5, "Ti 3d": 2, "Bi 6p": 2, "the rest": 1}, "shares_within_0.3_eV_of_the_conduction_band_bottom_percent": {"Ti 3d": 62, "Bi 6p": 18, "O 2p": 10, "Co 3d": 5, "the rest": 5}, "shares_of_the_highest_filled_state_percent": {"Co 3d": 49, "O 2p": 43, "Bi 6s": 5, "Ti 3d": 2, "the rest": 1}, "shares_of_the_lowest_empty_state_percent": {"Ti 3d": 49, "Bi 6p": 32, "O 2p": 13, "Co 3d": 1, "the rest": 4}}, "structure": {"cell": {"a": 5.615, "c": 13.967}, "sites": [["Bi", "3a", 0, 0, 0], ["Bi", "3a", 0, 0, 0.4952], ["Co", "3a", 0, 0, 0.7211], ["Ti", "3a", 0, 0, 0.2188], ["O", "9b", 0.1006, 0.7342, 0.7835], ["O", "9b", 0.1029, 0.337, 0.2808]], "relaxed_in": "r²SCAN+U (U = 2.3 eV on Co and 1.4 eV on Ti)", "starting_structure": "a calculated one from the Alexandria database"}, "ground_state": {"method": "r²SCAN+U", "program": "our DFT code", "energy_above_hull_meV_per_atom": 22, "magnetic_order": "antiferromagnetic"}, "notes_on_the_results": {"notes": ["The remaining notes are on the crystal's structure and ground state.", "The electrons with a U may settle in several states, and this is the lowest that a search found in this cell."]}, "run_times": {"this_property": ["Our DFT code, r²SCAN+U single point with density of states (20 atoms, 6×6×6 k-mesh, 12×12×12 k-mesh for the density of states, spin-polarised): 4.1 min on 16 vCPUs (AMD EPYC)."]}}